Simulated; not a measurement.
{"formula": "InSe3", "space_group": "P1", "property": "phonon spectrum", "method": {"name": "harmonic phonons by finite displacements in r²SCAN+rVV10", "program": "The DFT code for the forces and phonopy 4.13 for the interpolation, with our own scripts for the force constants and sums", "known_error": "In our tests of r²SCAN on insulators without moments, the highest optical frequency at Γ, without any longitudinal shift, was typically 1.3% from the measured one (91 crystals) and the entropy at 298 K 1.2% (62), with nine in ten within about 6 and 4%, but one soft polar mode was 30% too low."}, "notes": ["The force constants are from frozen waves at 8 distinct wavevectors, on a superlattice that is at least 8 Å across. One further wave was calculated apart, and the interpolation doesn't use it.", "The LO–TO splitting is from Born charges and ε∞ found by perturbation theory with r²SCAN.", "The sums over the modes are given whether or not the crystal survives to each temperature, and leave out anharmonicity and thermal expansion.", "An instability between the calculated wavevectors could be missed, as could a weak one to a uniform strain.", "The Debye temperature is that of a Debye spectrum with the same mean frequency, and can lie far from the usual one, which rests on the sound waves.", "The dispersion's lines are in the reciprocal axes of the conventional cell, and run from Γ up to the wave that doubles the primitive cell. A point with * is interpolated, which is least sure for the lowest branches, and can make a real mode imaginary. At ζ = 0 the longitudinal modes have their shift for that direction. On a superlattice under 10 Å across, a low mode with * can be off by half or more, as one was in our test of HfVGe. Here the interpolation may well make the lowest modes too soft.", "A negative frequency is an imaginary one.", "Wavevectors q are in the reciprocal axes of the conventional cell."], "caution": "Some of these results are doubtful; see the notes after them.", "structure": {"cell": {"a": 4.08, "b": 6.962, "c": 8.953, "alpha": 69.69, "beta": 78.94, "gamma": 77.81}, "sites": [["In", "1a", 0, 0, 0], ["In", "1a", 0.4384, 0.7102, 0.3878], ["Se", "1a", 0.03, 0.6368, 0.2178], ["Se", "1a", 0.0359, 0.0206, 0.7051], ["Se", "1a", 0.2864, 0.4695, 0.6763], ["Se", "1a", 0.3289, 0.1021, 0.3473], ["Se", "1a", 0.3964, 0.2156, 0.0603], ["Se", "1a", 0.8138, 0.7211, 0.724]], "relaxed_in": "r²SCAN+rVV10", "starting_structure": "a calculated one from the Alexandria database"}, "values": {"has_imaginary_modes": null, "highest_frequency_cm-1": 251, "optical_frequencies_at_gamma_cm-1": [36, 38, 46, 55, 58, 81, 89, 95, 109, 119, 157, 164, 169, 174, 202, 209, 219, 224, 228, 237, 251], "frequencies_at_zone_boundary_cm-1": {"q = (0, 1/2, 0)": [4, 29, 39, 44, 48, 51, 54, 63, 79, 82, 95, 106, 120, 156, 160, 171, 174, 200, 212, 223, 225, 230, 239, 248], "q = (0, 1/2, 1/2)": [9, 25, 39, 45, 48, 51, 57, 67, 72, 81, 99, 107, 119, 156, 161, 170, 174, 201, 214, 223, 227, 230, 235, 248], "q = (0, 0, 1/2)": [15, 17, 23, 27, 43, 54, 56, 70, 74, 85, 90, 110, 120, 157, 166, 168, 174, 205, 212, 221, 226, 233, 240, 249], "q = (1/2, 0, 0)": [38, 44, 52, 55, 64, 70, 74, 81, 89, 89, 97, 107, 108, 167, 171, 174, 186, 201, 207, 219, 224, 227, 240, 245], "q = (1/2, 1/2, 0)": [40, 43, 52, 56, 65, 66, 74, 80, 83, 93, 100, 104, 108, 168, 171, 176, 184, 201, 203, 220, 222, 229, 242, 245], "q = (1/2, 1/2, 1/2)": [40, 44, 48, 50, 54, 66, 79, 84, 92, 93, 100, 106, 107, 167, 170, 176, 185, 200, 205, 219, 223, 225, 242, 246], "q = (1/2, 0, 1/2)": [44, 49, 50, 55, 56, 71, 76, 79, 91, 95, 99, 104, 109, 168, 170, 174, 185, 198, 205, 221, 223, 230, 239, 245]}, "dispersion_cm-1": {"(ζ, 0, 0)": {"ζ = 0": [0, 0, 0, 36, 44, 46, 56, 59, 82, 89, 95, 109, 122, 159, 167, 169, 186, 202, 213, 219, 225, 229, 237, 251], "ζ = 1/8*": [-11, 13, 26, 40, 48, 52, 61, 66, 83, 89, 95, 108, 120, 159, 168, 169, 188, 201, 211, 219, 225, 230, 236, 250], "ζ = 1/4*": [11, 25, 40, 47, 50, 62, 73, 81, 85, 89, 93, 106, 117, 160, 168, 173, 189, 200, 209, 219, 225, 231, 234, 248], "ζ = 3/8*": [30, 38, 49, 53, 58, 71, 76, 81, 89, 90, 94, 107, 111, 163, 170, 174, 188, 200, 207, 219, 224, 228, 238, 246], "ζ = 1/2": [38, 44, 52, 55, 64, 70, 74, 81, 89, 89, 97, 107, 108, 167, 171, 174, 186, 201, 207, 219, 224, 227, 240, 245]}, "(0, ζ, 0)": {"ζ = 0": [0, 0, 0, 37, 39, 46, 56, 58, 82, 89, 95, 109, 120, 157, 164, 169, 174, 204, 210, 222, 224, 228, 241, 251], "ζ = 1/8*": [5, 9, 17, 39, 40, 47, 56, 58, 81, 89, 95, 108, 120, 157, 164, 169, 174, 203, 210, 222, 224, 228, 241, 250], "ζ = 1/4*": [7, 19, 30, 41, 44, 48, 55, 59, 80, 86, 95, 107, 120, 156, 162, 170, 174, 202, 211, 223, 224, 228, 240, 250], "ζ = 3/8*": [5, 26, 37, 43, 47, 50, 55, 62, 79, 83, 95, 106, 120, 156, 161, 171, 174, 200, 212, 224, 225, 229, 239, 249], "ζ = 1/2": [4, 29, 39, 44, 48, 51, 54, 63, 79, 82, 95, 106, 120, 156, 160, 171, 174, 200, 212, 223, 225, 230, 239, 248]}, "(0, 0, ζ)": {"ζ = 0": [0, 0, 0, 36, 38, 46, 56, 58, 82, 90, 95, 110, 120, 157, 164, 170, 174, 202, 213, 223, 226, 231, 239, 251], "ζ = 1/8*": [4, 7, 16, 35, 38, 47, 55, 59, 82, 88, 95, 109, 120, 157, 164, 170, 174, 202, 213, 223, 226, 231, 239, 250], "ζ = 1/4*": [10, 12, 25, 31, 39, 50, 55, 62, 81, 86, 93, 109, 120, 157, 165, 169, 174, 203, 212, 222, 226, 232, 239, 250], "ζ = 3/8*": [14, 16, 26, 28, 42, 52, 55, 65, 78, 85, 91, 110, 120, 157, 166, 169, 174, 204, 212, 222, 226, 232, 240, 249], "ζ = 1/2": [15, 17, 23, 27, 43, 54, 56, 70, 74, 85, 90, 110, 120, 157, 166, 168, 174, 205, 212, 221, 226, 233, 240, 249]}}, "density_of_states": {"bin_width_cm-1": 20, "percent_of_modes": [3, 6, 14, 9, 13, 8, 0, 2, 12, 5, 7, 15, 5]}, "mean_frequency_cm-1": 131, "mean_frequency_by_element_cm-1": {"In": 120, "Se": 135}, "debye_temperature_of_the_mean_frequency_K": 251, "widest_gap_cm-1": 32, "branch_groups": [{"branches": 13, "range_cm-1": [0, 124], "kinetic_energy_percent": {"Se": 73, "In": 27}}, {"branches": 4, "range_cm-1": [156, 189], "kinetic_energy_percent": {"Se": 81, "In": 19}}, {"branches": 7, "range_cm-1": [198, 251], "kinetic_energy_percent": {"Se": 76, "In": 24}}], "zero_point_energy_meV_per_atom": 24.3, "vibrational_free_energy_meV_per_atom": {"50 K": 23, "100 K": 15, "200 K": -12, "298 K": -51, "600 K": -213, "1000 K": -488}, "vibrational_entropy_J_per_K_mol_atoms": {"50 K": 8.5, "100 K": 18.7, "200 K": 33.1, "298 K": 42.4, "600 K": 59.5, "1000 K": 72.1}, "isochoric_heat_capacity_J_per_K_mol_atoms": {"50 K": 11.0, "100 K": 18.2, "200 K": 22.8, "298 K": 23.9, "600 K": 24.7, "1000 K": 24.8}, "isochoric_specific_heat_at_298_K_J_per_g_K": 0.272, "mean_on_site_force_constant_N_per_m": {"In": 134, "Se": 109}, "rms_displacement_along_one_axis_at_298_K_Å": null, "rms_displacement_along_one_axis_at_0_K_Å": null, "rms_displacement_by_axis_at_298_K_Å": null}, "ground_state": {"method": "r²SCAN+rVV10", "program": "dft", "energy_above_hull_meV_per_atom": 63, "magnetic_order": "none"}, "notes_on_the_results": {"notes": ["No mode is imaginary at the wavevectors that were calculated. Between them the interpolation dips to 13i cm⁻¹ in a few modes, which is probably its own error. Calculated directly at q = (1/5, 1/5, 1/5), where it gave 12i, the lowest mode is 19 cm⁻¹. At its other dips, calculated directly, the lowest mode is 25 cm⁻¹ at q = (−1/5, 1/5, 1/5).", "The mode of 4 cm⁻¹ at q = (0, 1/2, 0) is within the calculation's noise of zero, and so might be imaginary.", "The optical frequencies at Γ are without the shift of the longitudinal modes, which takes none above the highest.", "The zone's boundary is listed only where a wave doubles the cell. The softest mode there has 54% of its kinetic energy on Se and 46% on In, and moves the atoms mostly along a.", "The displacements are unsettled and may be far off, and the sums at 50 to 200 K are less sure than the rest, since they rest on the longest waves, which the interpolation makes too soft.", "The remaining notes are on the crystal's structure and ground state.", "At its size, the gap in r²SCAN+rVV10 is typically 20 to 40% too narrow, by our tests, and can be under half the real one."]}, "run_times": {"this_property": ["r²SCAN+rVV10 single point, 276 runs: from 7 s (8 atoms, 128 k-points) to 83 s (40 atoms, 24 k-points) on 16 vCPUs, summing to 2.2 h.", "r²SCAN DFPT permittivity and Born charges with their ground state (8 atoms, 112 k-points, further k-points of its own for the field's response): 7 s on one H100 GPU.", "phonopy, phonon spectrum and thermal properties from given force constants (8 atoms): 3 s on 4 vCPUs (Intel Xeon).", "phonopy, phonon density of states from given force constants (8 atoms): 2 s on 4 vCPUs (Intel Xeon).", "phonopy, phonon dispersion from given force constants (8 atoms): 2 s on 4 vCPUs (Intel Xeon).", "Together these used 34 vCPU-hours and 7 s of an H100."]}}